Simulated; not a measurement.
{"formula": "BaPdSn2Si", "space_group": "I4mm", "property": "Mössbauer parameters", "of": {"nucleus": "119Sn"}, "method": {"name": "r²SCAN", "program": "dft", "known_error": "In our tests its isomer shifts missed 27 measured ones by 0.12 mm/s on average, and its splittings were typically a quarter off, and too large for tin(II)."}, "notes": ["The parameters are for atoms at rest. Velocities are for the γ ray of 23.87 keV. The splitting has the sign of eQVzz, for the excited level's tabulated quadrupole moment Q of −132 mb (Stone, IAEA, INDC(NDS)-0833, 2021).", "The isomer shift is against CaSnO₃ or SnO₂, from the density at the nucleus by a straight line that is fitted to the measured shifts of 27 sites. How well it ranks similar crystals hasn't been tested.", "Spin–orbit coupling is left out, which can move the gradients at and beside Sn. In our tests it moved some heavy elements' by next to nothing, and Bi's in Bi₂Se₃ by over half."], "structure": {"cell": {"a": 4.753, "c": 10.87}, "sites": [["Ba", "2a", 0, 0, 0], ["Pd", "2a", 0, 0, 0.368], ["Sn", "4b", 0, 0.5, 0.2441], ["Si", "2a", 0, 0, 0.5899]], "relaxed_in": "r²SCAN", "starting_structure": "a calculated one from the Open Quantum Materials Database"}, "values": {"sites": {"Sn": {"isomer_shift_mm_per_s": 2.22, "quadrupole_splitting_mm_per_s": -1.39, "Vzz_1e21_V_per_m2": 15.7, "asymmetry": 0.64, "Vzz_axis": "at right angles to c"}}}, "ground_state": {"method": "r²SCAN", "program": "dft", "energy_above_hull_meV_per_atom": 45, "magnetic_order": "none"}, "notes_on_the_results": {"notes": ["By Löwdin's projections, Sn's valence shell holds 1.44 s and 2.54 p electrons, of which the p orbital along the axis of Vzz holds 0.72 electrons, and the two across it 0.91 each on average. These counts move charge from anions to cations, so they compare only between sites with like neighbours, and to about 0.03 electron. In our tests an imbalance of under 0.2 electron followed the gradient poorly. In a few test crystals an s electron was worth about +3.6 mm/s of shift, and a p electron −0.4."]}, "run_times": {"this_property": ["r²SCAN single point with electric field gradients, 2 runs (5 atoms): 23 s (1,600 k-points) and 39 s (3,200 k-points) on 4 vCPUs (AMD EPYC).", "r²SCAN single point (5 atoms, 864 k-points): 22 s on 4 vCPUs (AMD EPYC).", "Together these used 5.6 vCPU-minutes."]}}